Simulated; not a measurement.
{"formula": "SrO", "space_group": "Fm-3m", "property": "the optical frequencies, with the atoms that move in each", "method": {"name": "lattice dynamics at Γ, starting from the crystal as relaxed in HSE06", "program": "our DFT code", "run_in": "HSE06", "as_run": ["Our DFT code calculated the vibrations at Γ by perturbation theory in HSE06, for the relaxed crystal."], "in_general": "The harmonic frequencies at the zone centre of the primitive cell are calculated in the ground state's own method and magnetic order, for a metal or an insulator. They leave out the longitudinal shift, anharmonicity and the rest of the zone, so they can't show that a crystal is stable. Against 15 or more crystals' measurements, r²SCAN's and HSE06's highest frequency was typically 2 or 3% off, more if soft. Our DFT code gives the force constants, or VASP the forces on displaced atoms, from which our own scripts take them. The scripts impose the crystal's symmetry and the acoustic sum rule, and find the modes."}, "notes": ["Our DFT code calculated the vibrations at Γ by perturbation theory in HSE06, for the relaxed crystal."], "structure": {"cell": {"a": 5.154}, "sites": [["Sr", "4a", 0, 0, 0], ["O", "4b", 0.5, 0.5, 0.5]], "relaxed_in": "HSE06", "starting_structure": "a measured one from the Crystallography Open Database"}, "values": {"lowest_optical_vibration_at_Γ_in_cm⁻¹": 207, "highest_vibration_at_Γ_without_the_longitudinal_shift_in_cm⁻¹": 207}, "notes_on_the_results": {"notes": ["Optical vibrations at Γ in cm⁻¹: 207 (×3). Its kinetic energy is 85% O and 15% Sr. In a polar crystal these are the transverse frequencies.", "Each element's frequency in cm⁻¹, if one of its atoms moved in every primitive cell, all in step, with the other atoms held, as a root mean square over sites and directions: Sr 81 and O 190. That leaves out the forces between an atom and its own copies, the nearest 3.6 Å away, so an atom that moved alone could be far faster. The root mean square of all the frequencies at Γ, with the three acoustic ones as zero, is 146 cm⁻¹."]}, "run_times": {"this_calculation": ["Our DFT code, HSE06 DFPT Γ-point phonons with their ground state (2 atoms, 7×7×7 k-mesh): 35 s on 16 vCPUs (Intel Xeon)."]}}